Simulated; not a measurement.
{"formula": "Sc4Se2S", "space_group": "Cmmm", "property": "plasma frequency and Fermi velocity", "method": {"name": "r²SCAN", "program": "The DFT code and BoltzTraP2 26.3.1", "known_error": "In our tests on 28 metals, its plasma frequencies missed the measured ones by 13% in the median and were mostly too high, most of all in the magnets Fe and FeSn, at 1.7 and 2.6 times the measured."}, "notes": ["BoltzTraP2 interpolated the bands from 4176 irreducible k-points. The sums over the Fermi surface are at 300 K, without spin–orbit coupling. The plasma frequency is Drude's, unscreened. All electrons are taken to have one mean free path λ, which isn't calculated. Correlations that make electrons heavier are left out."], "structure": {"cell": {"a": 7.479, "b": 10.537, "c": 3.76}, "sites": [["Sc", "4g", 0.2598, 0, 0], ["Sc", "4j", 0, 0.2568, 0.5], ["Se", "4e", 0.25, 0.25, 0], ["S", "2c", 0.5, 0, 0.5]], "relaxed_in": "r²SCAN", "starting_structure": "a calculated one from the Alexandria database"}, "values": {"plasma_frequency_eV": 2.61, "rms_fermi_velocity_1e5_m_per_s": 3.39, "resistivity_times_mean_free_path_1e-16_ohm_m2": 26.5, "lowest_plasma_frequency_eV": 2.09, "highest_plasma_frequency_eV": 3.11, "resistivity_times_mean_free_path_along_best_axis_1e-16_ohm_m2": 20.3, "resistivity_times_mean_free_path_along_worst_axis_1e-16_ohm_m2": 41.4}, "ground_state": {"method": "r²SCAN", "program": "dft", "energy_above_hull_meV_per_atom": 96, "magnetic_order": "none"}, "notes_on_the_results": {"notes": ["The plasma frequency is 3.11 eV along c, 2.54 along b and 2.09 along a, with a root mean square of 2.61. On their own k-mesh, these sums have 0.48 states per eV and atom at the Fermi level.", "The resistivity times λ is 20.3 × 10⁻¹⁶ Ω m² along c, 25.3 along b and 41.4 along a, with a harmonic mean of 26.5."]}, "run_times": {"this_property": ["r²SCAN single point with band energies (7 atoms, 324 k-points, bands at 100 k-points): 16 s on 4 vCPUs (AMD EPYC).", "r²SCAN single point with band energies, 9 runs (7 atoms, 324 k-points): from 10 s (bands at 235 k-points) to 32 s (bands at 2,088 k-points) on 16 vCPUs (AMD EPYC), summing to 2.6 min.", "BoltzTraP2, band interpolation and Boltzmann transport, 4 runs (7 atoms): from 3 s (4 bands, 100 irreducible k-points) to 17 s (5 bands, 1,586 irreducible k-points) on 4 vCPUs (AMD EPYC), summing to 30 s.", "BoltzTraP2, band interpolation and Boltzmann transport (7 atoms, 5 bands, 4,176 irreducible k-points): 67 s on 32 vCPUs (AMD EPYC).", "Together these used 80 vCPU-minutes."]}}